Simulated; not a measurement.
{"series": "Crystals in P-3m1 with 2 Al, 2 Ge and 1 X in the primitive cell: Hall coefficients", "what_changes": "the element X, and at times its site or the structure's type", "about": "These values are gathered from the members' own records, and the series may have further members that aren't given here. A pair of members is compared in the methods that have both. The methods disagree on it if two put it in opposite orders, each by more than any stated margin, and it's otherwise too close to tell if one is within that margin. Signs are counted likewise. A percentage is null where the mean size is within the margin. Agreement between methods doesn't show that they're right.", "quantities": [{"quantity": "the mean weak-field Hall coefficient at 295 K, for equal mean free paths, in 1e-10 m³/C", "methods_and_checks": ["Plane-wave PAW DFT, on perfect crystals at zero pressure, some of which may really be disordered, or stable only at another pressure or temperature. The main method is r²SCAN. Every method takes the main one's 0 K lattice. The transport is semiclassical, and the scattering isn't calculated: all states are assumed to have equal paths. The mean is a third of the Hall tensor's trace, and is negative for electrons. Our Hall coefficients missed their lab check, which was fixed beforehand for equal paths. In 15 nonmagnetic compounds at room temperature, two of them silicides and none an aluminide, the main method's differed from the measured ones by a median 59%, with one sign wrong, and 5 of 14 elements' signs were wrong too. For equal times the compounds' differed by 57%, with no sign wrong. With the phonons' own scattering they differed by 39%, with no sign wrong, in the 14 that gave a value. Most of the measurements are of films or were read off figures, and three doubtful ones were left out. Other studies of three of our worst misses, which we looked for only afterwards, differ from those used by up to tenfold and lie nearer to ours, so these figures may overstate our errors up to twofold."], "members": [{"member": "CaAl2Ge2 (P-3m1)", "note": "In r²SCAN, LAK, HSE06 and r²SCAN with spin–orbit coupling its Fermi surface is small, so a slight shift of its bands or slight doping could change these values greatly. The mean Hall coefficient's sign depends on the scattering: r²SCAN's for equal paths is the opposite of that for equal times, and so may be wrong. In r²SCAN its bands' parts of the mean Hall coefficient for equal paths nearly cancel, so unequal scattering could change even its sign. In r²SCAN its ρλ differs 2.7-fold between directions, so a polycrystal's Hall coefficient can lie far from this mean. In LAK the Hall tensor's terms change sharply with energy, which our row of energies may not resolve, so at 295 K it may be 10% off or more.", "r²SCAN": -47.3, "PBEsol": -0.461, "LAK": -8.33, "HSE06": -72.3, "r²SCAN with spin–orbit coupling": -55.3}, {"member": "SrAl2Ge2 (P-3m1)", "note": "In r²SCAN, HSE06 and r²SCAN with spin–orbit coupling its Fermi surface is small, so a slight shift of its bands or slight doping could change these values greatly. It has a gap, or nearly one, in LAK, so it may be no metal. In HSE06 the program warned that its bands' small overlap may be far off, and that it may really have a gap. The mean Hall coefficient's sign depends on the scattering: r²SCAN's for equal paths is the opposite of that for equal times, and so may be wrong. In r²SCAN its bands' parts of the mean Hall coefficient for equal paths nearly cancel, so unequal scattering could change even its sign. In r²SCAN its ρλ differs 2.9-fold between directions, so a polycrystal's Hall coefficient can lie far from this mean. There's no value in LAK.", "r²SCAN": -63.4, "PBEsol": -13.2, "HSE06": -68.9, "r²SCAN with spin–orbit coupling": -84.9}, {"member": "YAl2Ge2 (P-3m1)", "note": "In r²SCAN its ρλ differs 7.1-fold between directions, so a polycrystal's Hall coefficient can lie far from this mean.", "r²SCAN": -5.36, "PBEsol": -5.32, "LAK": -4.57, "HSE06": -5.96, "r²SCAN with spin–orbit coupling": -5.37}, {"member": "LaAl2Ge2 (P-3m1)", "note": "In r²SCAN its ρλ differs 5.4-fold between directions, so a polycrystal's Hall coefficient can lie far from this mean.", "r²SCAN": -5.72, "PBEsol": -5.33, "LAK": -4.23, "HSE06": -5.58, "r²SCAN with spin–orbit coupling": -5.73}], "agreement": {"margin": 0.05, "all methods": {"on_each_member's_sign": {"agree": 4, "disagree": 0}, "on_each_pair's_order": {"agree": 2, "disagree": 4}}, "PBEsol against r²SCAN": {"on_each_member's_sign": {"agree": 4, "disagree": 0}, "on_each_pair's_order": {"agree": 3, "disagree": 2, "too_close_to_tell": 1}, "mean_difference": 24.4, "mean_absolute_difference_as_percent_of_the_mean_size": 80.0, "mean_absolute_difference_in_changes_between_members_as_percent_of_their_mean_size": 91.3}, "HSE06 against r²SCAN": {"on_each_member's_sign": {"agree": 4, "disagree": 0}, "on_each_pair's_order": {"agree": 4, "disagree": 2}, "mean_difference": -7.74, "mean_absolute_difference_as_percent_of_the_mean_size": 25.7, "mean_absolute_difference_in_changes_between_members_as_percent_of_their_mean_size": 37.2}, "r²SCAN with spin–orbit coupling against r²SCAN": {"on_each_member's_sign": {"agree": 4, "disagree": 0}, "on_each_pair's_order": {"agree": 6, "disagree": 0}, "mean_difference": -7.38, "mean_absolute_difference_as_percent_of_the_mean_size": 24.2, "mean_absolute_difference_in_changes_between_members_as_percent_of_their_mean_size": 33.6}, "LAK against r²SCAN": {"on_each_member's_sign": {"agree": 3, "disagree": 0}, "on_each_pair's_order": {"agree": 2, "disagree": 1}, "mean_difference": 13.8, "mean_absolute_difference_as_percent_of_the_mean_size": 70.7, "mean_absolute_difference_in_changes_between_members_as_percent_of_their_mean_size": 91.0}}}, {"quantity": "the mean weak-field Hall coefficient at 295 K, for equal relaxation times, in 1e-10 m³/C", "methods_and_checks": ["Plane-wave PAW DFT, on perfect crystals at zero pressure, some of which may really be disordered, or stable only at another pressure or temperature. The main method is r²SCAN. Every method takes the main one's 0 K lattice. The transport is semiclassical, and the scattering isn't calculated: all states are assumed to have equal times. The mean is a third of the Hall tensor's trace, and is negative for electrons. Our Hall coefficients missed their lab check, which was fixed beforehand for equal paths. In 15 nonmagnetic compounds at room temperature, two of them silicides and none an aluminide, the main method's differed from the measured ones by a median 59%, with one sign wrong, and 5 of 14 elements' signs were wrong too. For equal times the compounds' differed by 57%, with no sign wrong. With the phonons' own scattering they differed by 39%, with no sign wrong, in the 14 that gave a value. Most of the measurements are of films or were read off figures, and three doubtful ones were left out. Other studies of three of our worst misses, which we looked for only afterwards, differ from those used by up to tenfold and lie nearer to ours, so these figures may overstate our errors up to twofold."], "members": [{"member": "CaAl2Ge2 (P-3m1)", "note": "In r²SCAN, LAK, HSE06 and r²SCAN with spin–orbit coupling its Fermi surface is small, so a slight shift of its bands or slight doping could change these values greatly. The mean Hall coefficient's sign depends on the scattering: r²SCAN's for equal paths is the opposite of that for equal times, and so may be wrong. In r²SCAN its bands' parts of the mean Hall coefficient for equal paths nearly cancel, so unequal scattering could change even its sign. In r²SCAN its ρλ differs 2.7-fold between directions, so a polycrystal's Hall coefficient can lie far from this mean. In LAK the Hall tensor's terms change sharply with energy, which our row of energies may not resolve, so at 295 K it may be 10% off or more.", "r²SCAN": 49.2, "PBEsol": 1.65, "LAK": 386.0, "HSE06": 185.0, "r²SCAN with spin–orbit coupling": -5.25}, {"member": "SrAl2Ge2 (P-3m1)", "note": "In r²SCAN, HSE06 and r²SCAN with spin–orbit coupling its Fermi surface is small, so a slight shift of its bands or slight doping could change these values greatly. It has a gap, or nearly one, in LAK, so it may be no metal. In HSE06 the program warned that its bands' small overlap may be far off, and that it may really have a gap. The mean Hall coefficient's sign depends on the scattering: r²SCAN's for equal paths is the opposite of that for equal times, and so may be wrong. In r²SCAN its bands' parts of the mean Hall coefficient for equal paths nearly cancel, so unequal scattering could change even its sign. In r²SCAN its ρλ differs 2.9-fold between directions, so a polycrystal's Hall coefficient can lie far from this mean. There's no value in LAK.", "r²SCAN": 66.0, "PBEsol": -4.97, "HSE06": 288.0, "r²SCAN with spin–orbit coupling": -17.1}, {"member": "YAl2Ge2 (P-3m1)", "note": "In r²SCAN its ρλ differs 7.1-fold between directions, so a polycrystal's Hall coefficient can lie far from this mean.", "r²SCAN": -3.08, "PBEsol": -2.9, "LAK": -2.34, "HSE06": -3.44, "r²SCAN with spin–orbit coupling": -3.08}, {"member": "LaAl2Ge2 (P-3m1)", "note": "In r²SCAN its ρλ differs 5.4-fold between directions, so a polycrystal's Hall coefficient can lie far from this mean.", "r²SCAN": -2.11, "PBEsol": -2.76, "LAK": -0.945, "HSE06": -2.18, "r²SCAN with spin–orbit coupling": -2.11}], "agreement": {"margin": 0.05, "all methods": {"on_each_member's_sign": {"agree": 2, "disagree": 2}, "on_each_pair's_order": {"agree": 1, "disagree": 5}}, "PBEsol against r²SCAN": {"on_each_member's_sign": {"agree": 3, "disagree": 1}, "on_each_pair's_order": {"agree": 3, "disagree": 3}, "mean_difference": -29.7, "mean_absolute_difference_as_percent_of_the_mean_size": 99.1, "mean_absolute_difference_in_changes_between_members_as_percent_of_their_mean_size": 100.7}, "HSE06 against r²SCAN": {"on_each_member's_sign": {"agree": 4, "disagree": 0}, "on_each_pair's_order": {"agree": 6, "disagree": 0}, "mean_difference": 89.3, "mean_absolute_difference_as_percent_of_the_mean_size": 297.6, "mean_absolute_difference_in_changes_between_members_as_percent_of_their_mean_size": 310.6}, "r²SCAN with spin–orbit coupling against r²SCAN": {"on_each_member's_sign": {"agree": 2, "disagree": 2}, "on_each_pair's_order": {"agree": 1, "disagree": 5}, "mean_difference": -34.4, "mean_absolute_difference_as_percent_of_the_mean_size": 114.3, "mean_absolute_difference_in_changes_between_members_as_percent_of_their_mean_size": 117.5}, "LAK against r²SCAN": {"on_each_member's_sign": {"agree": 3, "disagree": 0}, "on_each_pair's_order": {"agree": 3, "disagree": 0}, "mean_difference": 113.0, "mean_absolute_difference_as_percent_of_the_mean_size": 622.7, "mean_absolute_difference_in_changes_between_members_as_percent_of_their_mean_size": 642.8}}}, {"quantity": "the transverse magnetoresistance at 295 K, in 10 T and for a path of 10 nm, in %", "methods_and_checks": ["Plane-wave PAW DFT, on perfect crystals at zero pressure, some of which may really be disordered, or stable only at another pressure or temperature. The main method is r²SCAN. Every method takes the main one's 0 K lattice. The transport is semiclassical, and the scattering isn't calculated: all states are assumed to have equal paths. It's a mean over three axes at right angles, and has no lab check."], "members": [{"member": "CaAl2Ge2 (P-3m1)", "note": "In r²SCAN, LAK, HSE06 and r²SCAN with spin–orbit coupling its Fermi surface is small, so a slight shift of its bands or slight doping could change these values greatly.", "r²SCAN": 4.8, "PBEsol": 3.1, "LAK": 8.0, "HSE06": 7.1, "r²SCAN with spin–orbit coupling": 3.9}, {"member": "SrAl2Ge2 (P-3m1)", "note": "In r²SCAN, HSE06 and r²SCAN with spin–orbit coupling its Fermi surface is small, so a slight shift of its bands or slight doping could change these values greatly. It has a gap, or nearly one, in LAK, so it may be no metal. In HSE06 the program warned that its bands' small overlap may be far off, and that it may really have a gap. There's no value in LAK.", "r²SCAN": 5.3, "PBEsol": 2.6, "HSE06": 8.3, "r²SCAN with spin–orbit coupling": 4.3}, {"member": "YAl2Ge2 (P-3m1)", "r²SCAN": 0.74, "PBEsol": 0.84, "LAK": 0.58, "HSE06": 0.82, "r²SCAN with spin–orbit coupling": 0.74}, {"member": "LaAl2Ge2 (P-3m1)", "r²SCAN": 0.82, "PBEsol": 0.79, "LAK": 0.75, "HSE06": 0.93, "r²SCAN with spin–orbit coupling": 0.82}], "agreement": {"margin": 0.01, "all methods": {"on_each_member's_sign": {"agree": 4, "disagree": 0}, "on_each_pair's_order": {"agree": 4, "disagree": 2}}, "PBEsol against r²SCAN": {"on_each_member's_sign": {"agree": 4, "disagree": 0}, "on_each_pair's_order": {"agree": 4, "disagree": 2}, "mean_difference": -1.08, "mean_absolute_difference_as_percent_of_the_mean_size": 38.9, "mean_absolute_difference_in_changes_between_members_as_percent_of_their_mean_size": 57.0}, "HSE06 against r²SCAN": {"on_each_member's_sign": {"agree": 4, "disagree": 0}, "on_each_pair's_order": {"agree": 6, "disagree": 0}, "mean_difference": 1.37, "mean_absolute_difference_as_percent_of_the_mean_size": 47.1, "mean_absolute_difference_in_changes_between_members_as_percent_of_their_mean_size": 62.0}, "r²SCAN with spin–orbit coupling against r²SCAN": {"on_each_member's_sign": {"agree": 4, "disagree": 0}, "on_each_pair's_order": {"agree": 6, "disagree": 0}, "mean_difference": -0.475, "mean_absolute_difference_as_percent_of_the_mean_size": 16.3, "mean_absolute_difference_in_changes_between_members_as_percent_of_their_mean_size": 22.1}, "LAK against r²SCAN": {"on_each_member's_sign": {"agree": 3, "disagree": 0}, "on_each_pair's_order": {"agree": 3, "disagree": 0}, "mean_difference": 0.99, "mean_absolute_difference_as_percent_of_the_mean_size": 53.9, "mean_absolute_difference_in_changes_between_members_as_percent_of_their_mean_size": 82.8}}}]}